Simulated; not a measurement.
{"material": "amorphous Si₄₃La₂₄Nb₁₉Bi₁₄ oxide", "nominal_atomic_percent": {"Bi": 4.82, "La": 8.26, "Nb": 6.54, "O": 65.58, "Si": 14.8}, "how_its_cells_were_made": "The learned potential PET-MAD-S 1.6 cooled 6 melts of about 102 atoms (starting temperature 3700 to 4100 K) at 80 to 91 K/ps, with its pressure corrected to DFT's, to 45% of their starting temperature, and then to 300 K in a few ps. VASP, in r²SCAN+rVV10 without spin, then relaxed each glass's atoms and volume at 0 K. Springs kept the hot anions from pairing. So fast a quench leaves more disorder than a real glass has, and the composition may really crystallise or unmix.", "cell": "Number 2 of 6. One cell's values scatter about the glass's.", "atoms_in_the_cell": {"Bi": 5, "La": 9, "Nb": 6, "O": 66, "Si": 15}, "structure": {"method": "A learned potential's quench, last relaxed in r²SCAN+rVV10 by our DFT code.", "cubic_cell_side_angstrom": 11.328, "positions_angstrom": {"Bi": [[1.04, 6.64, 4.1], [7.03, 11.28, 5.88], [8.59, 7.84, 4.89], [1.76, 2.39, 10.02], [5.08, 9.01, 9.54]], "La": [[6.88, 5.57, 10.27], [10.95, 6.92, 10.2], [2.39, 4.24, 6.65], [9.95, 5.22, 6.72], [8.24, 8.38, 1.17], [10.64, 11.28, 10.97], [6.86, 2.25, 3.13], [2.94, 1.32, 1.84], [3.55, 5.78, 0.63]], "Nb": [[6.09, 5.86, 6.73], [5.81, 6.73, 2.89], [5.53, 2.62, 7.46], [8.32, 8.48, 8.88], [10.07, 0.02, 3.82], [9.23, 3.11, 0.65]], "O": [[7.68, 5.67, 5.8], [4.63, 9.47, 6.56], [2.14, 0.2, 3.55], [9.45, 7.2, 8.08], [6.3, 4.4, 8.0], [0.63, 8.6, 3.44], [0.91, 6.48, 6.92], [3.14, 10.56, 8.49], [3.06, 4.7, 4.46], [4.85, 10.85, 1.75], [1.78, 9.6, 1.29], [6.01, 1.56, 0.65], [5.31, 7.27, 5.22], [1.46, 2.03, 5.33], [0.25, 4.23, 5.16], [8.9, 6.62, 10.98], [5.05, 3.95, 5.84], [1.36, 9.5, 10.12], [7.45, 10.61, 1.06], [10.79, 4.06, 1.17], [11.02, 10.85, 2.2], [10.49, 2.31, 10.18], [7.9, 3.75, 1.7], [6.95, 8.25, 10.32], [0.69, 0.3, 8.86], [4.52, 2.64, 3.44], [5.85, 11.24, 4.05], [3.85, 8.81, 11.23], [10.55, 1.99, 3.85], [1.23, 5.69, 2.13], [4.02, 9.35, 4.02], [3.71, 2.63, 7.69], [6.68, 7.04, 7.98], [5.96, 2.18, 9.3], [0.07, 11.11, 5.17], [5.72, 4.88, 3.55], [9.6, 9.3, 9.95], [8.38, 0.8, 4.23], [8.49, 3.7, 10.23], [7.85, 6.97, 3.16], [2.7, 7.62, 8.51], [1.0, 9.21, 7.53], [3.73, 1.82, 10.77], [2.5, 4.99, 9.15], [5.24, 3.98, 11.18], [1.79, 7.22, 11.27], [9.24, 1.39, 1.15], [5.59, 10.84, 10.44], [9.26, 9.66, 3.83], [10.72, 4.77, 9.14], [1.25, 1.11, 0.26], [2.65, 11.21, 6.11], [3.99, 6.87, 2.68], [1.29, 3.12, 2.91], [6.16, 8.78, 2.79], [2.67, 7.98, 5.8], [4.6, 6.5, 9.89], [6.1, 6.44, 1.1], [4.08, 5.91, 7.28], [10.66, 8.61, 1.02], [9.38, 3.14, 7.69], [7.7, 9.74, 7.78], [10.28, 6.66, 4.72], [2.07, 3.77, 0.56], [5.14, 0.51, 7.17], [6.75, 2.04, 6.04]], "Si": [[3.88, 10.85, 7.06], [0.98, 4.18, 1.7], [2.25, 8.77, 11.3], [1.76, 7.8, 7.17], [4.17, 8.44, 5.36], [1.6, 0.4, 5.02], [6.06, 11.2, 0.58], [5.22, 10.04, 3.15], [4.5, 4.04, 4.28], [9.79, 3.42, 9.19], [0.47, 2.88, 4.32], [0.36, 9.31, 2.05], [1.51, 10.28, 8.68], [5.23, 2.43, 10.74], [3.48, 6.19, 8.77]]}}, "density": {"method": "The volume that VASP's r²SCAN+rVV10 gave after the learned potential's quench.", "known_error": "It was 4% from the measured density (root mean square) in 45 oxide glasses and dense films.", "g_per_cm3": 4.95}, "thermal_conductivity": {"method": "Calculated by the harmonic theory of Allen and Feldman, in r²SCAN+rVV10 without spin, by our plane-wave PAW DFT code. That relaxed the cell's atoms again at its volume, to 0.003 eV/Å, and found its force constants by perturbation theory, at 500 eV and Γ. They were interpolated to 4×4×4 wavevectors, with the long-ranged forces of the Born charges. A mode's diffusivity sums its couplings to the others by the heat flux, and we gave that sum's delta function a Gaussian's standard deviation of 1.1 meV, which is four spacings of the lower half of the modes. The modes have Bose–Einstein statistics, and the structure is frozen at every temperature. Anharmonicity, the long free paths of sound waves, any electrons' heat and a film's interfaces are left out.", "known_error": "It usually reads low, and it failed its check on films. For about 55 bulk oxide glasses at room temperature, it gave a median 0.8 of the measured value, and 0.65 to 1.1 for eight in ten. About a quarter of those were measured as diffusivities, which we multiplied by our own heat capacities. For 19 oxide and nitride films the median was 0.8 too, but that range was 0.5 to 1.6, and it predicted the changes between one laboratory's films no better than assuming none. In–Zn and In–Ga–Zn oxides read 0.45 to 0.75, and no oxide of Hf or Zr could be checked. Other temperatures are nearly unchecked, and the cold values can be much lower still, as Si₃N₄'s was at 100 K.", "at_300_k_w_per_m_k": 0.569, "along_x_y_and_z_at_300_k_w_per_m_k": [0.538, 0.586, 0.583], "by_temperature_w_per_m_k": {"100 K": 0.315, "150 K": 0.413, "200 K": 0.482, "250 K": 0.532, "300 K": 0.569, "400 K": 0.619, "500 K": 0.65, "600 K": 0.669}}, "dielectric_response": {"method": "Perturbation theory in r²SCAN+rVV10 by our DFT code, on a shifted 2×2×2 mesh, with the ions' part from the harmonic modes at Γ. One soft mode can dominate that part in a cell.", "known_error": "These weren't themselves checked against measurements. In 356 oxide cells both constants were a median 2% above those of a method in VASP, whose static constant erred by about 25% against measured oxides. That one was 1.6 to 1.8 times too high for five of nine films with much La or Zr, and only 0.4 to 0.6 of the four highest measured constants, those of Nb₂O₅, SrTa₂O₆, LaLuO₃ and a bismuth borate.", "electronic_dielectric_constant": 3.58, "static_dielectric_constant": 16.0, "mean_born_charges_e": {"Bi": 3.99, "La": 4.16, "Nb": 5.24, "O": -2.12, "Si": 3.41}}, "run_times": ["r²SCAN+rVV10 relaxation, perturbation theory with a field and Allen–Feldman sums in our DFT code (101 atoms): 652 s on 16 vCPUs (AMD EPYC)."]}